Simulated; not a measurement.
{"material": "amorphous Al₀.₉Ga₀.₁O₁.₅ on InAlAs₂", "family": "amorphous insulators on silicon, germanium and other cubic channels", "design": {"channel": "InAlAs2", "host": "Al", "guest": "Ga", "share": 0.1, "nitrogen": 0}, "what": "one cell of amorphous Al₀.₉Ga₀.₁O₁.₅", "formula": "Al45Ga5O75", "method": "Quenched from the melt with the learned potential PET-MAD, which also gave the vibrations, and relaxed with its cell in r²SCAN (our DFT code). The gap with vibrations is from one snapshot, so its difference from the gap at rest is noisy. A gap is at Γ. It passes over one filled level for every 20 anions, and up to as many empty ones that are spread over fewer than ten atoms. Our DFT code is version 0.2.0, and VASP is version 6.6.1, in our patched build r10. PET-MAD gives forces in two ways, as the gradient of its energy and by a quicker direct prediction, which needn't agree with it. This cell was quenched with the gradient, and the glasses in the method's own check against measurements with the direct forces. The optical permittivity is from r²SCAN in VASP.", "check_against_measurements": {"summary": "This method failed its check, against internal photoemission from one group on 12 channels and photoemission from seven groups on silicon. Between channels, a change in the insulator's conduction edge over the channel's valence edge was 0.68 eV off (root mean square), where 0.5 was allowed and predicting no change gives 0.70. A change of insulator was 0.69 eV off for electrons, against 0.64, and 0.87 for holes, against 0.92. Without silica, both were about twice as far off as predicting no change. Against internal photoemission, the conduction edges of insulators other than silica lay 0.5 eV too low on silicon, on average, and 0.5 eV too high on germanium. Barriers for holes were 0.7 eV too high on average, and Al₂O₃'s and HfO₂'s on silicon 0.9 to 2.3 eV too high. Nine of the alloy channels weren't compared, SiGe among them. The channel's gap, which the barrier for electrons subtracts, is unchecked, as are the density, the permittivity and the bonds.", "properties": {}}, "caveats": ["By our own rule, a cell is partly crystallised if its cations' strongest Bragg peak is over half a perfect crystal's. Glassy ones have 0.15 to 0.4 of it, and some lie between.", "The hybrid's gaps of these glasses can miss those of real films by about 2 eV either way. Silica's is 9.9 eV against a measured 8.9 (Afanas'ev and Stesmans, 2000)."], "quench_ps": 13.8, "partly_crystallised": false, "density_g_cm3": 3.36, "optical_permittivity_zz": 2.83, "gap_ev": {"r2scan": 4.064, "hse06": 5.18, "dielectric_dependent_pbe0": 6.987, "dielectric_dependent_pbe0_with_vibrations": 6.809}, "cations": {"Al": {"anions_around": 4.556, "median_bond_angstrom": 1.813}, "Ga": {"anions_around": 4.8, "median_bond_angstrom": 1.931}}, "largest_force_left_ev_angstrom": 0.036, "structure_from_learned_potential": {"lattice_angstrom": [[11.107, 0.0, 0.0], [0.0, 11.107, 0.0], [0.0, 0.0, 11.107]], "sites_fractional": [["O", 0.6369, 0.435, 0.9349], ["O", 0.1029, 0.7795, 0.3283], ["O", 0.1846, 0.376, 0.2462], ["O", 0.6932, 0.8375, 0.7449], ["Al", 0.2556, 0.6144, 0.5825], ["O", 0.0309, 0.559, 0.1937], ["Al", 0.5949, 0.5947, 0.9516], ["O", 0.5152, 0.197, 0.4161], ["Al", 0.8699, 0.5721, 0.1858], ["O", 0.4628, 0.8436, 0.6472], ["O", 0.5754, 0.6321, 0.7799], ["O", 0.9103, 0.9318, 0.2784], ["Al", 0.7773, 0.7902, 0.8697], ["O", 0.9765, 0.4942, 0.8548], ["Al", 0.4362, 0.0427, 0.403], ["O", 0.4641, 0.0822, 0.2441], ["Al", 0.2933, 0.0955, 0.6673], ["Al", 0.9129, 0.0148, 0.8533], ["Al", 0.4982, 0.5454, 0.4425], ["Al", 0.0882, 0.4327, 0.5606], ["Al", 0.3759, 0.8043, 0.5254], ["Ga", 0.0919, 0.4148, 0.924], ["Al", 0.9015, 0.0045, 0.5777], ["Al", 0.0939, 0.8516, 0.6583], ["O", 0.2787, 0.6691, 0.1556], ["Al", 0.1828, 0.1855, 0.466], ["Al", 0.6631, 0.8066, 0.1348], ["O", 0.7867, 0.3213, 0.4885], ["Al", 0.8616, 0.557, 0.4806], ["O", 0.1017, 0.3023, 0.0428], ["O", 0.0384, 0.0485, 0.1204], ["Al", 0.5009, 0.0379, 0.8458], ["O", 0.4176, 0.4158, 0.8334], ["O", 0.9647, 0.945, 0.7159], ["Ga", 0.1486, 0.9138, 0.0688], ["O", 0.9785, 0.5518, 0.5869], ["Al", 0.6926, 0.6766, 0.6795], ["Al", 0.4545, 0.7415, 0.7766], ["O", 0.6729, 0.8533, 0.2979], ["O", 0.2183, 0.9409, 0.7018], ["O", 0.575, 0.534, 0.1102], ["O", 0.6419, 0.3551, 0.2718], ["Al", 0.9614, 0.5974, 0.7433], ["Al", 0.6746, 0.3922, 0.5767], ["O", 0.1459, 0.0577, 0.3653], ["O", 0.6593, 0.3115, 0.7086], ["O", 0.3104, 0.9121, 0.115], ["O", 0.5051, 0.7583, 0.1509], ["O", 0.7369, 0.9486, 0.0949], ["O", 0.8265, 0.6679, 0.7717], ["O", 0.4003, 0.6446, 0.514], ["Al", 0.2999, 0.3647, 0.7421], ["Al", 0.9088, 0.2411, 0.5505], ["O", 0.5927, 0.0408, 0.7074], ["O", 0.5231, 0.4144, 0.5273], ["O", 0.0775, 0.7114, 0.7478], ["O", 0.7191, 0.1268, 0.3158], ["O", 0.9353, 0.2491, 0.2539], ["O", 0.7743, 0.9369, 0.5158], ["Ga", 0.0218, 0.3935, 0.2821], ["O", 0.5177, 0.0275, 0.0109], ["Al", 0.6641, 0.3942, 0.1023], ["Al", 0.6707, 0.0854, 0.0216], ["Al", 0.1274, 0.6867, 0.1958], ["O", 0.7339, 0.5402, 0.5781], ["Al", 0.1105, 0.1412, 0.0041], ["O", 0.1792, 0.3026, 0.8236], ["O", 0.3762, 0.2529, 0.6636], ["Al", 0.5615, 0.3401, 0.8368], ["O", 0.5606, 0.9708, 0.4679], ["O", 0.8191, 0.725, 0.1645], ["O", 0.6785, 0.7311, 0.9807], ["O", 0.3633, 0.3936, 0.0755], ["O", 0.044, 0.7952, 0.1066], ["O", 0.9394, 0.1127, 0.462], ["O", 0.5744, 0.188, 0.87], ["Ga", 0.7871, 0.291, 0.3194], ["O", 0.7694, 0.0822, 0.8875], ["Al", 0.6169, 0.9074, 0.6139], ["Al", 0.3619, 0.4968, 0.9634], ["Al", 0.2798, 0.932, 0.8507], ["Al", 0.2695, 0.4444, 0.3584], ["O", 0.5986, 0.621, 0.3461], ["O", 0.6447, 0.2207, 0.1041], ["O", 0.4058, 0.5101, 0.3158], ["Al", 0.366, 0.7653, 0.0564], ["Al", 0.2012, 0.6705, 0.843], ["O", 0.2352, 0.7903, 0.9369], ["Al", 0.9549, 0.8191, 0.3819], ["O", 0.8375, 0.1383, 0.6618], ["O", 0.059, 0.3172, 0.4475], ["Al", 0.6979, 0.9867, 0.3836], ["O", 0.2108, 0.534, 0.9246], ["O", 0.8934, 0.878, 0.9408], ["O", 0.4339, 0.8714, 0.8712], ["Al", 0.4916, 0.6101, 0.2166], ["Al", 0.8919, 0.8717, 0.1147], ["O", 0.213, 0.7737, 0.5471], ["Al", 0.6897, 0.7384, 0.4014], ["O", 0.1794, 0.5339, 0.4532], ["O", 0.2695, 0.154, 0.0882], ["Al", 0.6986, 0.153, 0.7544], ["O", 0.1473, 0.1585, 0.6267], ["O", 0.3521, 0.0757, 0.8129], ["Ga", 0.9908, 0.0854, 0.2894], ["O", 0.8495, 0.705, 0.4191], ["Al", 0.5816, 0.2, 0.2642], ["O", 0.327, 0.0973, 0.5099], ["O", 0.3156, 0.6675, 0.7336], ["O", 0.4312, 0.6404, 0.9556], ["Al", 0.3916, 0.0488, 0.1088], ["O", 0.1627, 0.0049, 0.9331], ["O", 0.8806, 0.4816, 0.3415], ["Al", 0.4286, 0.2753, 0.5157], ["Al", 0.2457, 0.3071, 0.1176], ["O", 0.0039, 0.1479, 0.8722], ["O", 0.6395, 0.7484, 0.5472], ["O", 0.2149, 0.4704, 0.6576], ["Al", 0.0649, 0.2234, 0.7469], ["O", 0.2923, 0.3117, 0.4427], ["O", 0.0252, 0.8921, 0.5098], ["O", 0.341, 0.8977, 0.4012], ["O", 0.8109, 0.4505, 0.1145], ["O", 0.9902, 0.3293, 0.6574], ["Al", 0.1793, 0.8945, 0.4142]]}, "structure_after_r2scan": {"lattice_angstrom": [[11.143, 0.02, 0.175], [0.02, 10.908, 0.162], [0.175, 0.162, 11.238]], "sites_fractional": [["O", 0.6363, 0.435, 0.9343], ["O", 0.1048, 0.7821, 0.329], ["O", 0.1867, 0.3767, 0.2477], ["O", 0.6973, 0.8395, 0.7401], ["Al", 0.257, 0.6171, 0.5835], ["O", 0.0273, 0.5589, 0.1988], ["Al", 0.5953, 0.5971, 0.9515], ["O", 0.5086, 0.1995, 0.4058], ["Al", 0.8661, 0.5698, 0.1866], ["O", 0.4629, 0.8454, 0.6479], ["O", 0.5755, 0.633, 0.7813], ["O", 0.9066, 0.9339, 0.2827], ["Al", 0.7786, 0.7909, 0.8654], ["O", 0.9756, 0.4889, 0.8521], ["Al", 0.4372, 0.0433, 0.3988], ["O", 0.4675, 0.0794, 0.2402], ["Al", 0.293, 0.0935, 0.668], ["Al", 0.9125, 0.0152, 0.853], ["Al", 0.4976, 0.5442, 0.4423], ["Al", 0.0906, 0.4353, 0.5593], ["Al", 0.3847, 0.8085, 0.5241], ["Ga", 0.0902, 0.4131, 0.9245], ["Al", 0.8989, 0.0034, 0.5796], ["Al", 0.0943, 0.8538, 0.6587], ["O", 0.2713, 0.6652, 0.1546], ["Al", 0.1831, 0.1829, 0.4675], ["Al", 0.6607, 0.8084, 0.1335], ["O", 0.7844, 0.3187, 0.4901], ["Al", 0.8617, 0.5557, 0.4804], ["O", 0.1044, 0.3029, 0.0467], ["O", 0.0405, 0.0526, 0.126], ["Al", 0.4985, 0.0343, 0.846], ["O", 0.4156, 0.4119, 0.8331], ["O", 0.965, 0.9465, 0.7167], ["Ga", 0.1481, 0.9176, 0.077], ["O", 0.978, 0.5544, 0.5835], ["Al", 0.694, 0.6775, 0.679], ["Al", 0.4518, 0.74, 0.7767], ["O", 0.6696, 0.8543, 0.2979], ["O", 0.2165, 0.9399, 0.708], ["O", 0.5846, 0.5362, 0.1094], ["O", 0.6445, 0.3565, 0.2657], ["Al", 0.9605, 0.594, 0.7397], ["Al", 0.6727, 0.3914, 0.5777], ["O", 0.1489, 0.0572, 0.3668], ["O", 0.6588, 0.3135, 0.7119], ["O", 0.3094, 0.9087, 0.1134], ["O", 0.5033, 0.7568, 0.1512], ["O", 0.7374, 0.9522, 0.095], ["O", 0.8259, 0.6655, 0.7698], ["O", 0.4029, 0.6455, 0.515], ["Al", 0.3008, 0.3628, 0.7423], ["Al", 0.9119, 0.2441, 0.5496], ["O", 0.5915, 0.0433, 0.7068], ["O", 0.5243, 0.4102, 0.5255], ["O", 0.0776, 0.7083, 0.7451], ["O", 0.7198, 0.1298, 0.3146], ["O", 0.9369, 0.2517, 0.2578], ["O", 0.7719, 0.9421, 0.5165], ["Ga", 0.0226, 0.3951, 0.2842], ["O", 0.5175, 0.0197, 0.0102], ["Al", 0.6707, 0.394, 0.0983], ["Al", 0.6666, 0.0867, 0.016], ["Al", 0.1236, 0.6874, 0.1986], ["O", 0.7345, 0.5396, 0.58], ["Al", 0.1096, 0.1439, 0.0037], ["O", 0.1777, 0.2987, 0.8245], ["O", 0.3745, 0.2521, 0.6599], ["Al", 0.5619, 0.3406, 0.8404], ["O", 0.5598, 0.9726, 0.4679], ["O", 0.8128, 0.7239, 0.1634], ["O", 0.6768, 0.7354, 0.978], ["O", 0.3665, 0.3927, 0.0768], ["O", 0.0396, 0.7978, 0.1113], ["O", 0.9445, 0.1135, 0.4648], ["O", 0.5738, 0.1847, 0.8732], ["Ga", 0.7863, 0.2959, 0.3218], ["O", 0.7677, 0.0802, 0.884], ["Al", 0.618, 0.9108, 0.6123], ["Al", 0.3597, 0.4943, 0.9611], ["Al", 0.277, 0.931, 0.8539], ["Al", 0.2689, 0.4482, 0.3555], ["O", 0.6034, 0.6175, 0.3466], ["O", 0.6432, 0.2214, 0.0996], ["O", 0.409, 0.5117, 0.3175], ["Al", 0.3637, 0.7604, 0.057], ["Al", 0.1978, 0.6712, 0.8422], ["O", 0.2323, 0.7871, 0.9372], ["Al", 0.9572, 0.8217, 0.386], ["O", 0.8371, 0.1387, 0.6615], ["O", 0.0555, 0.3233, 0.4483], ["Al", 0.6999, 0.9864, 0.3821], ["O", 0.2095, 0.5314, 0.9239], ["O", 0.8927, 0.8751, 0.9401], ["O", 0.4317, 0.8693, 0.871], ["Al", 0.5026, 0.6061, 0.2183], ["Al", 0.8879, 0.8719, 0.1157], ["O", 0.218, 0.7804, 0.547], ["Al", 0.6904, 0.7365, 0.401], ["O", 0.1835, 0.5394, 0.4537], ["O", 0.2723, 0.1521, 0.0897], ["Al", 0.6984, 0.1522, 0.7535], ["O", 0.1477, 0.1596, 0.6279], ["O", 0.3513, 0.0757, 0.8116], ["Ga", 0.9917, 0.0866, 0.2931], ["O", 0.8499, 0.7063, 0.4176], ["Al", 0.5838, 0.2007, 0.2584], ["O", 0.3275, 0.0941, 0.5109], ["O", 0.3152, 0.666, 0.7341], ["O", 0.4315, 0.6381, 0.9574], ["Al", 0.3935, 0.0461, 0.1104], ["O", 0.1629, 0.007, 0.9378], ["O", 0.8718, 0.4811, 0.3414], ["Al", 0.4255, 0.273, 0.5115], ["Al", 0.2468, 0.3058, 0.1204], ["O", 0.0014, 0.1489, 0.8754], ["O", 0.6402, 0.7489, 0.5467], ["O", 0.2149, 0.4694, 0.6564], ["Al", 0.0638, 0.2243, 0.7475], ["O", 0.289, 0.3133, 0.4436], ["O", 0.0222, 0.8873, 0.5137], ["O", 0.347, 0.8974, 0.3962], ["O", 0.8175, 0.4487, 0.11], ["O", 0.9899, 0.3301, 0.6568], ["Al", 0.1855, 0.8912, 0.4132]]}, "run_times": ["r²SCAN and HSE06 on the channel's crystal in our DFT code (8 atoms): 322 s on 16 vCPUs (Intel Xeon).", "melt and quench of the insulator on the channel with PET-MAD, 10 runs (270 atoms): 1,144 to 2,047 s each on 16 vCPUs (AMD EPYC).", "r²SCAN relaxation of the stack in our DFT code, 10 runs (270 atoms): 190 to 489 s each on 16 vCPUs (AMD EPYC, Intel Xeon).", "melt, quench and vibrations of the glass with PET-MAD, on its energy's gradient, 6 runs (125 atoms): 6,760 to 6,919 s each on 4 vCPUs (AMD EPYC).", "r²SCAN relaxation of the glass in our DFT code, 6 runs (125 atoms): 109 to 301 s each on 16 vCPUs (AMD EPYC).", "levels of the glass in our DFT code, once with HSE06 and twice with dielectric-dependent PBE0, 6 runs (125 atoms): 171 to 451 s each on 16 vCPUs (AMD EPYC, Intel Xeon)."]}